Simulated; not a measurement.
{"material": "monolayer PdSe₂ on VS₂", "family": "contacts to monolayer semiconductors", "design": {"channel": "PdSe2", "contact": "VS2", "face": null}, "system": "monolayer PdSe₂ on VS₂", "channel": "PdSe₂", "contact": "VS₂", "contact_structure": "1T", "contact_face": "(0001)", "method": "One unstrained sheet on a slab of the contact, relaxed in r²SCAN+rVV10 by our DFT code, with 0.1 eV of Gaussian smearing, from a structure that the learned potential PET-MAD had chosen and relaxed. The free sheet's HSE06 band edges, with spin–orbit shifts from r²SCAN in VASP, are placed by the electrostatic potential at the sheet's innermost atoms. The values are the cells' weighted mean.", "check_against_measurements": {"summary": "Against published spectra of 18 monolayers on clean conductors (such as those of Bruix et al.), hole barriers were 0.20 eV off (root mean square, and 0.64 at worst), and the change from one channel to another 0.13 eV off, while three monolayer transistors' electron barriers (Xing et al. and Liu et al.) were 0.16 to 0.63 eV under the calculated ones. The change from one contact to another is much less sure: in those spectra it was 0.23 eV off, no better than predicting no change (0.20), and in devices, mostly of thicker flakes that were calculated as one sheet, it was 0.34 eV off against 0.42, a gain that rests on one laboratory's series, with only 5 of 14 large calculated changes measured at half their size or more. One more measured contact gave no result, as its relaxation didn't settle. A later comparison, with one spectrum each of MoSSe, WSSe, PtTe₂, phosphorene, arsenene and PbI₂ (such as that of Sakano et al.), was worse: their hole barriers were 0.38 eV off (0.73 for phosphorene), and a change of channel 0.41 eV, against 0.73 for predicting none. Beyond those, only the dichalcogenides of Mo and W, PtSe₂, InSe and GaSe were compared. The other properties, the metallic compounds and most of the other contacts weren't.", "properties": {"electron barrier": {"bar": "missed, with an error of 0.23 eV in a change of contact in spectra, against 0.20 for predicting no change, though it met the bar in devices and, over all the spectra, for a change of channel", "least_change_taken_as_resolved": "0.45 eV"}, "hole barrier": {"bar": "missed, with an error of 0.23 eV in a change of contact in spectra, against 0.20 for predicting no change, though it met the bar in devices and, over all the spectra, for a change of channel", "least_change_taken_as_resolved": "0.45 eV"}}, "failed": {"a barrier's change between two contacts, against spectra": "an error in a change of 0.23 eV, against a bar of 0.40 and 0.20 for predicting no change, though it beat that against devices"}}, "limits": "This is an ideal, clean and static contact to an undoped sheet, unlike a metal that is evaporated straight onto one. The free sheet's edges are moved rigidly, which leaves out the contact's screening of the gap and the mixing of their states. Barriers read from transistors can be far lower. Only pure Fe, Co and Ni have spin, and no charge density wave is looked for, though a contact's free top layer can relax into one. The sheet can shift one thin slab's work function by up to about 0.3 eV.", "definitions": "The electron barrier is the sheet's conduction edge less the Fermi level, and the hole barrier the Fermi level less its valence edge. The spacing is between the two facing planes of atoms. The work of separation parts the two without letting either relax.", "free_sheet": {"structure": "pentagonal", "lattice_A": [5.642, 5.847], "ionisation_energy_eV": 5.971, "electron_affinity_eV": 3.726}, "values": {"electron_barrier_eV": 1.62, "hole_barrier_eV": 0.625, "work_function_of_slab_underside_eV": 5.667, "vacuum_level_change_on_adding_sheet_eV": -0.294, "rigid_work_of_separation_J_per_m2": 0.291, "spacing_between_outer_planes_A": 3.113}, "cells": [{"contact_thickness": "2 layers", "contact_strains": [0.0277, -0.0249], "area_A2": 131.93, "weight": 1, "values": {"electron_barrier_eV": 1.62, "hole_barrier_eV": 0.625, "work_function_of_slab_underside_eV": 5.667, "vacuum_level_change_on_adding_sheet_eV": -0.294, "rigid_work_of_separation_J_per_m2": 0.291, "spacing_between_outer_planes_A": 3.113}, "largest_force_eV_per_A": 0.032, "structure_from_learned_potential": {"cell_A": [[11.283, 0.0, 0.0], [0.0, 11.693, 0.0], [0.0, 0.0, 27.661]], "symbols": ["Se", "Se", "Pd", "Pd", "Se", "Se", "Se", "Se", "Pd", "Pd", "Se", "Se", "Se", "Se", "Pd", "Pd", "Se", "Se", "Se", "Se", "Pd", "Pd", "Se", "Se", "S", "S", "S", "S", "S", "S", "S", "S", "S", "S", "S", "S", "S", "S", "S", "V", "V", "V", "V", "V", "V", "V", "V", "V", "V", "V", "V", "V", "V", "V", "S", "S", "S", "S", "S", "S", "S", "S", "S", "S", "S", "S", "S", "S", "S", "S", "S", "S", "S", "S", "S", "S", "S", "S", "S", "S", "S", "S", "S", "S", "V", "V", "V", "V", "V", "V", "V", "V", "V", "V", "V", "V", "V", "V", "V", "S", "S", "S", "S", "S", "S", "S", "S", "S", "S", "S", "S", "S", "S", "S"], "positions_A": [[9.342, 0.188, 20.623], [10.964, 3.126, 20.628], [11.558, 0.892, 19.855], [14.391, 3.825, 19.874], [12.17, 4.513, 19.125], [13.779, 1.587, 19.154], [9.35, 6.04, 20.65], [10.973, 8.978, 20.638], [11.568, 6.745, 19.868], [14.398, 9.664, 19.826], [12.163, 10.342, 19.104], [13.788, 7.423, 19.094], [14.998, 0.19, 20.629], [16.605, 3.111, 20.661], [17.208, 0.884, 19.837], [20.032, 3.804, 19.851], [17.793, 4.466, 19.123], [19.433, 1.56, 19.101], [15.002, 6.068, 20.617], [16.625, 8.971, 20.581], [17.216, 6.73, 19.816], [20.045, 9.646, 19.829], [17.836, 10.34, 19.076], [19.461, 7.385, 19.089], [9.03, 2.461, 15.92], [6.011, 1.666, 15.945], [3.013, 0.872, 15.909], [-0.003, 0.112, 15.941], [9.771, 5.558, 15.941], [6.78, 4.802, 15.904], [3.76, 3.994, 15.954], [0.749, 3.203, 15.925], [10.521, 8.673, 15.967], [7.501, 7.912, 15.919], [4.518, 7.121, 15.936], [1.492, 6.323, 15.948], [8.259, 11.022, 15.952], [5.247, 10.241, 15.912], [2.259, 9.457, 15.938], [8.532, 4.255, 14.453], [5.52, 3.47, 14.491], [2.504, 2.681, 14.479], [10.775, 1.888, 14.465], [9.278, 7.366, 14.492], [6.255, 6.592, 14.452], [3.25, 5.798, 14.503], [0.24, 5.016, 14.486], [10.021, 10.473, 14.506], [7.015, 9.706, 14.478], [3.993, 8.915, 14.466], [0.99, 8.137, 14.503], [7.773, 1.133, 14.494], [4.768, 0.348, 14.459], [1.746, 11.251, 14.473], [7.264, 2.919, 13.034], [4.261, 2.147, 13.033], [1.25, 1.356, 13.027], [9.519, 0.571, 13.041], [8.023, 6.05, 13.023], [4.999, 5.256, 13.037], [2.002, 4.478, 13.043], [10.282, 3.699, 13.022], [8.774, 9.161, 13.044], [5.757, 8.384, 13.021], [2.74, 7.588, 13.045], [11.028, 6.817, 13.047], [6.52, 11.501, 13.031], [3.5, 10.714, 13.021], [0.486, 9.924, 13.05], [9.026, 2.339, 9.904], [6.018, 1.559, 9.904], [3.009, 0.78, 9.904], [0.0, 0.0, 9.904], [9.779, 5.457, 9.904], [6.77, 4.677, 9.904], [3.761, 3.898, 9.904], [0.752, 3.118, 9.904], [10.531, 8.575, 9.904], [7.522, 7.795, 9.904], [4.513, 7.016, 9.904], [1.504, 6.236, 9.904], [8.274, 10.914, 9.904], [5.266, 10.134, 9.904], [2.257, 9.354, 9.904], [8.525, 4.158, 8.453], [5.516, 3.378, 8.453], [2.507, 2.598, 8.453], [10.782, 1.819, 8.453], [9.277, 7.276, 8.453], [6.268, 6.496, 8.453], [3.26, 5.717, 8.453], [0.251, 4.937, 8.453], [10.029, 10.394, 8.453], [7.021, 9.614, 8.453], [4.012, 8.835, 8.453], [1.003, 8.055, 8.453], [7.773, 1.039, 8.453], [4.764, 0.26, 8.453], [1.755, 11.173, 8.453], [7.271, 2.858, 7.0], [4.262, 2.079, 7.0], [1.254, 1.299, 7.0], [9.528, 0.52, 7.0], [8.024, 5.976, 7.0], [5.015, 5.197, 7.0], [2.006, 4.417, 7.0], [10.28, 3.638, 7.0], [8.776, 9.095, 7.0], [5.767, 8.315, 7.0], [2.758, 7.536, 7.0], [11.032, 6.756, 7.0], [6.519, 11.433, 7.0], [3.51, 10.654, 7.0], [0.501, 9.874, 7.0]]}, "structure_after_dft": {"cell_A": [[11.283, 0.0, 0.0], [0.0, 11.693, 0.0], [0.0, 0.0, 27.661]], "symbols": ["Se", "Se", "Pd", "Pd", "Se", "Se", "Se", "Se", "Pd", "Pd", "Se", "Se", "Se", "Se", "Pd", "Pd", "Se", "Se", "Se", "Se", "Pd", "Pd", "Se", "Se", "S", "S", "S", "S", "S", "S", "S", "S", "S", "S", "S", "S", "S", "S", "S", "V", "V", "V", "V", "V", "V", "V", "V", "V", "V", "V", "V", "V", "V", "V", "S", "S", "S", "S", "S", "S", "S", "S", "S", "S", "S", "S", "S", "S", "S", "S", "S", "S", "S", "S", "S", "S", "S", "S", "S", "S", "S", "S", "S", "S", "V", "V", "V", "V", "V", "V", "V", "V", "V", "V", "V", "V", "V", "V", "V", "S", "S", "S", "S", "S", "S", "S", "S", "S", "S", "S", "S", "S", "S", "S"], "positions_A": [[9.295, 0.136, 20.51], [10.906, 3.076, 20.515], [11.51, 0.848, 19.762], [14.353, 3.78, 19.761], [12.135, 4.478, 19.02], [13.72, 1.555, 19.049], [9.304, 5.984, 20.52], [10.912, 8.918, 20.532], [11.522, 6.698, 19.764], [14.357, 9.618, 19.715], [12.121, 10.307, 19.017], [13.734, 7.39, 18.989], [14.97, 0.136, 20.501], [16.562, 3.056, 20.535], [17.167, 0.84, 19.71], [19.989, 3.76, 19.718], [17.754, 4.424, 18.984], [19.392, 1.523, 18.973], [14.98, 6.012, 20.486], [16.579, 8.91, 20.446], [17.179, 6.683, 19.67], [20.001, 9.604, 19.71], [17.797, 10.305, 18.946], [19.422, 7.355, 18.953], [9.05, 2.486, 15.827], [6.08, 1.758, 15.913], [3.088, 0.93, 15.874], [0.016, 0.078, 15.869], [9.841, 5.647, 15.905], [6.854, 4.866, 15.858], [3.79, 3.956, 15.89], [0.718, 3.176, 15.889], [10.582, 8.746, 15.932], [7.527, 7.89, 15.809], [4.471, 7.102, 15.913], [1.517, 6.347, 15.848], [8.213, 11.012, 15.914], [5.255, 10.275, 15.828], [2.312, 9.544, 15.915], [8.662, 4.551, 14.337], [5.778, 3.553, 14.389], [2.359, 2.633, 14.448], [10.682, 1.685, 14.496], [9.543, 7.481, 14.395], [6.068, 6.57, 14.445], [3.177, 5.57, 14.532], [0.296, 4.957, 14.453], [9.843, 10.475, 14.48], [6.868, 9.528, 14.485], [3.992, 8.894, 14.422], [1.094, 8.443, 14.382], [7.8, 1.121, 14.441], [4.891, 0.641, 14.353], [2.004, 11.344, 14.385], [7.373, 3.001, 12.97], [4.304, 2.254, 12.988], [1.245, 1.355, 12.969], [9.511, 0.546, 12.956], [8.061, 6.167, 12.991], [4.992, 5.261, 12.975], [2.004, 4.448, 12.97], [10.303, 3.728, 12.995], [8.763, 9.174, 12.989], [5.729, 8.357, 12.943], [2.741, 7.624, 13.017], [11.132, 6.891, 12.994], [6.534, 11.537, 12.995], [3.601, 10.786, 12.968], [0.524, 10.041, 13.005], [9.026, 2.339, 10.014], [6.018, 1.559, 10.014], [3.009, 0.78, 10.014], [0.0, 0.0, 10.014], [9.779, 5.457, 10.014], [6.77, 4.677, 10.014], [3.761, 3.898, 10.014], [0.752, 3.118, 10.014], [10.531, 8.575, 10.014], [7.522, 7.795, 10.014], [4.513, 7.016, 10.014], [1.504, 6.236, 10.014], [8.274, 10.914, 10.014], [5.266, 10.134, 10.014], [2.257, 9.354, 10.014], [8.525, 4.158, 8.572], [5.516, 3.378, 8.572], [2.507, 2.598, 8.572], [10.782, 1.819, 8.572], [9.277, 7.276, 8.572], [6.268, 6.496, 8.572], [3.26, 5.717, 8.572], [0.251, 4.937, 8.572], [10.029, 10.394, 8.572], [7.021, 9.614, 8.572], [4.012, 8.835, 8.572], [1.003, 8.055, 8.572], [7.773, 1.039, 8.572], [4.764, 0.26, 8.572], [1.755, 11.173, 8.572], [7.271, 2.858, 7.117], [4.262, 2.079, 7.117], [1.254, 1.299, 7.117], [9.528, 0.52, 7.117], [8.024, 5.976, 7.117], [5.015, 5.197, 7.117], [2.006, 4.417, 7.117], [10.28, 3.638, 7.117], [8.776, 9.095, 7.117], [5.767, 8.315, 7.117], [2.758, 7.536, 7.117], [11.032, 6.756, 7.117], [6.519, 11.433, 7.117], [3.51, 10.654, 7.117], [0.501, 9.874, 7.117]]}}], "notes_on_the_results": {"notes": ["the contact's top layer has distorted, by up to 0.32 Å, as in a charge density wave that fits this cell or by the sheet's pull, while the slab's bottom was held flat, so the barriers and the step in the vacuum level include any change that this makes in the contact"]}, "run_times": ["starting structure from the learned potential PET-MAD (114 atoms): 69 s on 16 vCPUs (AMD EPYC).", "r²SCAN+rVV10 relaxation in our DFT code (114 atoms): 1,391 s on 60 vCPUs (AMD EPYC).", "r²SCAN+rVV10 single point in our DFT code (114 atoms): 172 s on 60 vCPUs (AMD EPYC).", "r²SCAN+rVV10 single points on the whole and its two parts in our DFT code (114 atoms): 197 s on 60 vCPUs (AMD EPYC)."]}